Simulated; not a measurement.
{"formula": "C8HN4O2Rb", "space_group": "P2_1/c", "property": "effective masses", "method": {"name": "r²SCAN+rVV10 without spin–orbit coupling or phonons, as the bare bands' conductivity masses, averaged over each edge's carriers at 300 K", "program": "The DFT code and BoltzTraP2 26.3.1"}, "notes": ["A carrier's mass is the harmonic mean over directions.", "The distance to the next band is the least at one k-point, among the states within 0.1 eV of the edge.", "A density-of-states mass gives the effective density of states at 300 K, and can lie under the conductivity mass where a band isn't parabolic.", "Coordinates of k are in the reciprocal axes of the conventional cell.", "The remaining notes are on the crystal's structure and ground state.", "The gap in r²SCAN+rVV10 is typically 20 to 30% too narrow, by our tests."], "caution": "Some of these results are doubtful; see the notes after them.", "values": {"electron_mass_mₑ": 5.0, "electron_masses_by_direction_mₑ": {"at 2° from a": 2.2, "at 2° from the normal to the ab plane": 8.9, "along b": 21}, "electron_density_of_states_mass_mₑ": 4.4, "effective_density_of_conduction_states_at_300_K_per_cm3": 2.3e+20, "conduction_bottom_at": "Γ", "distance_to_the_next_conduction_band_eV": 0.0, "hole_mass_mₑ": 6.5, "hole_masses_by_direction_mₑ": {"at 13° from c": 3.9, "along b": 8.4, "at 13° from the normal to the bc plane": 12}, "hole_density_of_states_mass_mₑ": 5.1, "effective_density_of_valence_states_at_300_K_per_cm3": 2.9e+20, "valence_top_at": "zone-boundary point k = (0.5, 0, 0)", "distance_to_the_next_valence_band_eV": 0.0}, "structure": {"cell": {"a": 4.106, "b": 9.547, "c": 21.549, "beta": 96.1}, "sites": [["Rb", "4e", 0.1523, 0.11, 0.402], ["C", "4e", 0.1652, 0.1176, 0.2204], ["C", "4e", 0.275, 0.5157, 0.4375], ["C", "4e", 0.317, 0.2076, 0.6564], ["C", "4e", 0.3338, 0.7381, 0.9576], ["C", "4e", 0.3381, 0.0523, 0.1724], ["C", "4e", 0.3739, 0.5925, 0.6694], ["C", "4e", 0.396, 0.6464, 0.4198], ["C", "4e", 0.4336, 0.1551, 0.1324], ["O", "4e", 0.0452, 0.0616, 0.2635], ["O", "4e", 0.3615, 0.092, 0.6352], ["N", "4e", 0.1539, 0.2384, 0.7069], ["N", "4e", 0.1742, 0.093, 0.9498], ["N", "4e", 0.2727, 0.6485, 0.9909], ["N", "4e", 0.3965, 0.7137, 0.6679], ["H", "4e", 0.0626, 0.1625, 0.7333]], "relaxed_in": "r²SCAN+rVV10", "starting_structure": "a measured one from the Crystallography Open Database"}, "ground_state": {"method": "r²SCAN+rVV10", "program": "dft", "energy_above_hull_meV_per_atom": 286, "magnetic_order": "none"}, "notes_on_the_results": {"notes": ["A check of the slopes at some points suggests that the interpolation makes the holes about 8% too heavy."], "on_the_method": {"known_error": "We have no test on bands as narrow as its electrons' and holes', whose masses depend strongly on the functional, and whose real carriers often hop as small polarons."}}, "run_times": {"this_property": ["r²SCAN+rVV10 single point with band energies, 5 runs (64 atoms, 12 k-points): from 21 s (bands at 24 k-points) to 1.9 min (bands at 320 k-points) on 16 vCPUs (AMD EPYC), summing to 6.3 min.", "BoltzTraP2, band interpolation and Boltzmann transport (64 atoms, 8 bands, 220 irreducible k-points): 3 s on 4 vCPUs (AMD EPYC).", "Together these used 1.7 vCPU-hours."]}}